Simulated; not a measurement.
{"step": "Al(CH3)F* → Al(CH3)* + F*", "face": "NiAl(110)", "about": "Part of a network of reactions for the thermal atomic layer deposition of NiAl on itself. The slab was cut from the crystal at rev-vdW-DF2's lattice (a = 2.881 Å), and is 6.2 Å thick, with its lowest 50% of atoms held and Al and Ni outermost. In rev-vdW-DF2 it had the lowest surface energy of 8 endings of 5 low-index faces that aren't polar, each in its smallest cell, at chemical potentials midway between those of the film's equilibria with its two neighbouring solids. In rev-vdW-DF2's tests of this slab with Cl, CO and an adatom, a finer k-mesh than the energies' moved an energy of adsorption by up to 0.02 eV (1.2%), a wider cell (where the site was the same) by 0.01 eV (1.1%), and more held layers by 0.04 eV (2.9%), where the percentages are of those energies' mean size.", "method": "Plane-wave PAW DFT in our DFT code. rev-vdW-DF2 made the structures and vibrations, from starts that learned potentials proposed, and r²SCAN+rVV10, optB88-vdW and RPBE are single points on those structures. optB88-vdW is close kin to rev-vdW-DF2, so their agreement shows little, and RPBE has no dispersion, so it binds large fragments too weakly. A star marks what is adsorbed. Each fragment is alone in its cell on a clean face, where a film that grows is crowded and rough. Energies are electronic, with no zero-point energy unless they say so. The slab is Al32Ni32, with its lowest 32 atoms held, in a cell of 0.94 nm² by 22.5 Å, with a dipole correction. Its k-mesh is 2×2 shifted for structures and 3×3 for energies, which are extrapolated from a Gaussian smearing of 0.2 eV. Each energy had a search for lower electronic states. rev-vdW-DF2's also tested for a magnet, and the other methods have spin only where it found one. Wavenumbers are with the slab held still, so by the reduced mass the stretch of a bond to one of its atoms is too low, by up to about half where that atom is much the lighter. Reactants and products are each at their lowest found, and apart, from runs that aren't among those timed here. Atoms count as bonded within 1.22 times the sum of their covalent radii plus 0.1 Å, and hollows of different stacking aren't told apart.", "search": "The learned potential PET-MAD began 18 scans and 40 guesses with the bonds half made, and refined the lowest, which it also tried at 24 other places. Another learned potential climbed from 32 copies of the lowest tops. DFT tried 3 of the lowest paths, and a lower one may exist. Moves between sites and conformers are taken to be faster than the step. One calculator jumped between all these structures, which is the likely cause of any warning on its trajectory's energy.", "known_errors": ["Against 15 barriers of small molecules on Ru, Rh, Ir and NiAl, derived from measurements (three are those of functionals that match molecular beams, one of them RPBE), the mean absolute error was 0.41 eV (46% of the mean size) in rev-vdW-DF2, 0.50 (55%) in r²SCAN+rVV10, 0.35 (39%) in optB88-vdW and 0.16 (18%) in RPBE. On average rev-vdW-DF2 put the 7 from the gas 0.56 eV (77%) too low, the 5 splittings on the surface 0.29 eV (31%) too low and the 3 recombinations 0.28 eV (22%) too high. In rev-vdW-DF2, 29 differences between them of over 0.2 eV (0.87 on average) were 58% off, and 86% had the right sign. So rev-vdW-DF2 missed our pass mark (0.2 eV and 25%, with differences under 50% off and 85% right in sign). RPBE met it. Trends between faces are barely tested. No measured case had a halogen, a precursor or a large ligand, or was on Mo or a silicide.", "In all 26 whole reactions that were checked against tabulated enthalpies (of metal halides, carbonyls and RuO₄), all four methods put the way from the gaseous precursor to the film too far uphill, by a mean 1.6 to 1.9 eV a molecule (47% to 57% of the mean size). Their spread doesn't show this error, and how it's shared among the steps is unknown.", "A random 162 steps were searched again on PET-MAD alone, about three times as hard and from another seed. In rev-vdW-DF2 its top was over 0.1 eV lower (about 14% of a typical barrier) in 24, and that much higher in 11. Only 10 of the lower ones were converged saddles that lead to the products, and those were at most 0.5 eV lower.", "As a test of the program alone, VASP made r²SCAN+rVV10 single points on the same structures for 1099 steps of smaller fragments without spin. Its barriers differed from our DFT code's by a mean 0.004 eV (0.6% of their mean size), and by at most 0.03."], "outcome": "The top is a saddle that was converged on DFT's forces, with a negative curvature along its mode. DFT relaxations from its two sides gave the structures before and after it. Those could stop at 0.05 eV/Å, so either may be a shelf and no true minimum.", "top_above_the_reactants_eV": {"rev-vdW-DF2": 0.71, "r²SCAN+rVV10": 0.83, "optB88-vdW": 0.69, "RPBE": 0.64, "range": "0.19 eV, 26% of their mean size (0.14 eV without RPBE)"}, "reaction_energy_eV": {"rev-vdW-DF2": 0.78, "r²SCAN+rVV10": 0.87, "optB88-vdW": 0.77, "RPBE": 0.68, "range": "0.19 eV, 25% of their mean size (0.10 eV without RPBE)", "signs": "agree"}, "rates": {"about": "By transition-state theory, at kT/h over the highest in free energy of the top and the two sides, with no tunnelling, diffusion or count of equivalent paths. Where two fragments meet, a constant is per site, and is to be multiplied by both coverages. The adsorbate's atoms vibrate harmonically on a rigid slab, with imaginary modes and those under 50 cm⁻¹ raised to that, which understates the entropy of what is loosely bound.", "°C": [200, 300, 400], "forward": {"rev-vdW-DF2_zero_point_change_to_the_top_eV": -0.02, "rev-vdW-DF2_prefactor_over_the_top_at_300_°C_per_s": "1.1e+13", "log10_rate_constant_per_s": {"rev-vdW-DF2": [5.5, 7.0, 7.9], "r²SCAN+rVV10": [4.4, 6.0, 7.0], "optB88-vdW": [5.6, 7.1, 8.0], "RPBE": [6.5, 7.6, 8.5], "range": [2.1, 1.6, 1.5], "range_without_RPBE": [1.2, 1.1, 1.0]}}, "backward": {"rev-vdW-DF2_zero_point_change_to_the_top_eV": -0.01, "rev-vdW-DF2_prefactor_over_the_top_at_300_°C_per_s": "2.1e+12", "log10_rate_constant_per_s": {"rev-vdW-DF2": [13.0, 13.0, 12.9], "r²SCAN+rVV10": [12.8, 12.7, 12.7], "optB88-vdW": [13.0, 13.1, 13.0], "RPBE": [12.8, 12.8, 12.7], "range": [0.2, 0.4, 0.3], "range_without_RPBE": [0.2, 0.4, 0.3]}}}, "in_rev-vdW-DF2": {"apart": {"Al(CH3)F*": "Al to 2 Al and 2 Ni; F to 1 Al", "Al(CH3)*": "Al to 2 Al and 2 Ni", "F*": "F to 1 Al"}, "along_the_path": {"before": {"eV_against_the_top_on_the_structures_mesh": -0.72, "parting_Al1–F6_Å": 1.82, "bonded": "Al to 2 Al and 2 Ni; F to 1 Al"}, "top": {"eV_against_the_top_on_the_structures_mesh": 0.0, "parting_Al1–F6_Å": 2.8, "bonded": "Al to 2 Al and 2 Ni; F to 1 Al"}, "after": {"eV_against_the_top_on_the_structures_mesh": -0.01, "parting_Al1–F6_Å": 3.32, "bonded": "Al to 2 Al and 2 Ni; F to 1 Al"}}, "at_the_top": {"bonds_to_the_slab_Å": {"Al1–Ni(s)": [2.32, 2.5], "Al1–Al(s)": [2.8, 2.91], "F6–Al(s)": [1.73]}, "own_bonds_Å": {"Al1–C2": 1.95, "C2–H3": 1.1, "C2–H4": 1.1, "C2–H5": 1.1}, "bader_charge_e": 0.03, "bader_charges_e": {"Al1": 1.6, "C2": -0.74, "H3": 0.02, "H4": 0.02, "H5": 0.04, "F6": -0.9}, "work_function_eV": {"clean": 4.89, "with_it": 4.85}, "d_band_centre_of_the_bonded_atoms_when_clean_eV": -1.53, "largest_move_of_a_slab_atom_Å": 0.36, "wavenumbers_cm-1": "59i 31 71 72 98 120 146 236 497 630 643 655 1165 1389 1394 2938 3018 3030", "structure_Å": "Al1 0.00 0.00 1.81; C2 -0.06 0.14 3.75; H3 -0.77 0.93 4.06; H4 0.93 0.40 4.16; H5 -0.38 -0.82 4.19; F6 0.22 -2.78 2.04; Al(s) -1.64 1.53 -0.04; Al(s) 1.85 -0.90 -0.09; Ni(s) -0.76 -0.82 -0.22; Ni(s) 0.88 1.40 -0.07; Al(s) 0.09 -3.19 0.36"}}, "notes": ["In rev-vdW-DF2, r²SCAN+rVV10, optB88-vdW, RPBE the top lies below the reactants or the products, so the barrier is only the rise to the higher of those."], "run_times": ["a search for a fragment's poses with the learned potential PET-MAD (70 atoms): 590 s on 16 vCPUs (AMD EPYC).", "a search for a step's saddles with the learned potential PET-MAD (70 atoms): 1,180 s on 16 vCPUs (AMD EPYC).", "rev-vdW-DF2 search for a saddle and its ends in our DFT code, with the learned potential PET-MAD choosing the steps, 2 runs (70 atoms): 404 to 562 s each on 16 vCPUs (AMD EPYC).", "rev-vdW-DF2 relaxation of a slab in our DFT code (64 atoms): 23 s on 16 vCPUs (AMD EPYC).", "rev-vdW-DF2 single point on a slab in our DFT code, with a search for lower electronic states, 3 runs (64 to 70 atoms): 11 to 201 s each on 16 vCPUs (AMD EPYC).", "r²SCAN+rVV10 single point on a slab in our DFT code, with a search for lower electronic states, 2 runs (64 to 70 atoms): 71 to 126 s each on 16 vCPUs (AMD EPYC).", "optB88-vdW single point on a slab in our DFT code, with a search for lower electronic states, 2 runs (64 to 70 atoms): 18 to 38 s each on 16 vCPUs (AMD EPYC).", "RPBE single point on a slab in our DFT code, with a search for lower electronic states, 2 runs (64 to 70 atoms): 17 to 40 s each on 16 vCPUs (AMD EPYC).", "searches for saddles and their ends with a learned potential, and not DFT (70 atoms): 36 s on one shared H100.", "rev-vdW-DF2 force constants of an adsorbate by finite differences in our DFT code (70 atoms): 403 s on 16 vCPUs (AMD EPYC)."]}